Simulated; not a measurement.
{"formula": "Sr2(CN2)Cl2", "space_group": "C2/m", "property": "Seebeck coefficient against doping and temperature", "of": {"carriers": "holes"}, "method": {"name": "Boltzmann equation at a constant relaxation time, on HSE06's bands with spin–orbit coupling, as our own script fitted them to its levels and r²SCAN's", "program": "The DFT code and BoltzTraP2 26.3.1", "known_error": "In our only tests with gaps over 1 eV in r²SCAN, on three oxides and TiCoSb, whose gaps reach 2.2 eV, it fell short of all 14 measured coefficients, typically by a third."}, "notes": ["BoltzTraP2 interpolated the bands from 270 k-points that symmetry leaves distinct, and misses further points near the edges by about 1 meV.", "Each mass is that of one parabolic band with as many holes and the same conductivity or Seebeck coefficient.", "While one sign of carrier conducts, the coefficient depends on how the relaxation time changes with energy, and not on its length. The second set of values has scattering in proportion to the density of states, which in doped crystals missed measurements by more, nearly always falling short, and sometimes had the wrong sign.", "Doping only moves the Fermi level in the static crystal's bands, which is crude at 10²¹ per cm³. Phonon drag and polarons are left out, and whether the crystal can be so doped or so heated isn't calculated.", "The remaining notes are on the crystal's structure and ground state.", "The gap in r²SCAN is typically 20 to 30% too narrow, by our tests."], "caution": "Some of these results are doubtful; see the notes after them.", "structure": {"cell": {"a": 9.655, "b": 4.267, "c": 7.275, "beta": 97.98}, "sites": [["Sr", "4i", 0.3179, 0, 0.2284], ["C", "2a", 0, 0, 0], ["N", "4i", 0.1151, 0, 0.946], ["Cl", "4i", 0.37, 0, 0.6488]], "relaxed_in": "r²SCAN", "starting_structure": "a measured one from the Crystallography Open Database"}, "values": {"net_doping_per_cm3": [1e+18, 1e+19, 1e+20, 1e+21], "seebeck_coefficient_microvolt_per_K": {"300 K": [733, 534, 340, 171], "600 K": [825, 627, 429, 235], "900 K": [853, 655, 456, 258]}, "seebeck_coefficient_with_scattering_by_density_of_states_microvolt_per_K": {"300 K": [651, 453, 257, 87], "600 K": [771, 572, 376, 192], "900 K": [827, 628, 430, 238]}, "seebeck_coefficient_by_axis_microvolt_per_K": {"best conducting": {"300 K": [734, 536, 341, 171], "600 K": [824, 626, 428, 234], "900 K": [851, 653, 454, 256]}, "second": {"300 K": [733, 535, 341, 177], "600 K": [835, 637, 439, 246], "900 K": [864, 665, 467, 268]}, "third": {"300 K": [694, 495, 299, 123], "600 K": [780, 581, 383, 190], "900 K": [826, 627, 429, 234]}}, "conductivity_over_relaxation_time_1e18_per_ohm_m_s": {"300 K": [0.0083, 0.083, 0.82, 7.1], "600 K": [0.0059, 0.059, 0.59, 5.6], "900 K": [0.0048, 0.048, 0.48, 4.6]}, "conductivity_over_relaxation_time_by_axis_1e18_per_ohm_m_s": {"best conducting": {"300 K": [0.02, 0.2, 2.0, 18], "600 K": [0.015, 0.15, 1.4, 14], "900 K": [0.012, 0.12, 1.2, 11]}, "second": {"300 K": [0.0039, 0.038, 0.38, 3.3], "600 K": [0.0029, 0.029, 0.29, 2.7], "900 K": [0.0025, 0.025, 0.25, 2.4]}, "third": {"300 K": [0.00075, 0.0074, 0.072, 0.52], "600 K": [0.00037, 0.0037, 0.036, 0.31], "900 K": [0.00025, 0.0025, 0.025, 0.23]}}, "fermi_level_below_the_valence_band_top_eV": {"300 K": [-0.16, -0.1, -0.04, 0.04], "600 K": [-0.38, -0.26, -0.14, -0.01], "900 K": [-0.62, -0.44, -0.26, -0.08]}, "conductivity_mass_in_electron_masses": {"300 K": [3.4, 3.4, 3.5, 4.0], "600 K": [4.7, 4.7, 4.8, 5.1], "900 K": [5.8, 5.8, 5.9, 6.1]}, "seebeck_mass_in_electron_masses": {"300 K": [6.4, 6.4, 6.5, 7.4], "600 K": [6.5, 6.5, 6.5, 6.5], "900 K": [5.4, 5.4, 5.4, 5.2]}, "highest_power_factor_over_relaxation_time_1e10_W_per_m_K2_s": {"300 K": 21, "600 K": 31, "900 K": 31}, "doping_at_that_power_factor_per_cm3": {"300 K": 1e+21, "600 K": 1e+21, "900 K": 1e+21}, "seebeck_coefficient_at_that_power_factor_microvolt_per_K": {"300 K": 171, "600 K": 235, "900 K": 258}, "gap_of_these_bands_eV": 5.46}, "ground_state": {"method": "r²SCAN", "program": "dft", "energy_above_hull_meV_per_atom": 0, "magnetic_order": "none"}, "notes_on_the_results": {"notes": ["The bands are r²SCAN's, corrected by a fit to HSE06's own levels at 61 k-points. Near the edges the fit misses a point that is left out of it by about 1 meV, on average.", "The bands have a gap of 5.46 eV, against a gap of 4.76 eV in r²SCAN with spin–orbit coupling.", "Within 0.3 eV of their top, the valence bands have maxima at the zone-boundary point k = (1, 0, 0) (one valley) and at the zone-boundary point k = (1, 0, −0.5) (one valley, 0.05 eV lower). Here k is in the reciprocal axes of the conventional cell. Valleys with a barrier of under 15 meV between them count as one.", "The values without an axis are for grains of all orientations side by side. In so low a symmetry the axes are the conductivity's principal ones, which are found anew at each doping and temperature. It can conduct under 5% as well along the third as it does at best, so the coefficient there is of little use.", "The highest power factor is sought among the dopings of 10¹⁷ to 10²¹ per cm³ that give the coefficient the carriers' own sign, and leave the Fermi level within 0.5 eV of the gap. At 300, 600 and 900 K it is still rising at one of those limits."]}, "run_times": {"this_property": ["r²SCAN+SOC single point with band energies, 5 runs (7 atoms, 72 k-points): from 6 s (bands at 13 k-points) to 17 s (bands at 182 k-points) on 16 vCPUs (AMD EPYC), summing to 47 s.", "Gaussian-process model of a hybrid's correction to the bands, 3 runs: 1 to 2 s each on 4 vCPUs (Intel Xeon), summing to 4 s.", "HSE06+SOC single point with band energies, 2 runs (7 atoms, 36 k-points, light settings): 34 s (bands at 20 k-points) and 45 s (bands at 28 k-points) on 16 vCPUs (AMD EPYC).", "BoltzTraP2, band interpolation and Boltzmann transport (7 atoms, 5 bands, 270 irreducible k-points): 5 s on 4 vCPUs (Intel Xeon).", "BoltzTraP2, band interpolation and search for valleys (7 atoms, 5 bands, 270 irreducible k-points): 3 s on 4 vCPUs (Intel Xeon).", "Together these used 34 vCPU-minutes."]}}